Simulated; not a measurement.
{"material": "amorphous Ni₅₇Fe₃₃B₁₀", "nominal_atomic_percent": {"B": 10.0, "Fe": 33.0, "Ni": 57.0}, "how_its_cells_were_made": "The learned potential PET-OMat-S 1.0 cooled 6 melts of about 100 atoms (starting temperature 2600 to 2800 K) at 74 to 210 K/ps, with its pressure corrected to DFT's, to 45% of their starting temperature, and then to 300 K in a few ps. VASP, in r²SCAN at one k-point, with collinear spin from a ferromagnetic start, then relaxed each glass's atoms and volume at 0 K. So fast a quench leaves more disorder than a real glass has, and the composition may really crystallise or unmix.", "cell": "Number 4 of 6. One cell's values scatter about the glass's.", "atoms_in_the_cell": {"B": 10, "Fe": 33, "Ni": 57}, "structure": {"method": "A learned potential's quench, relaxed in r²SCAN by VASP.", "cubic_cell_side_angstrom": 10.23, "positions_angstrom": {"B": [[7.87, 0.07, 2.8], [7.26, 4.31, 7.83], [3.79, 3.47, 4.55], [8.91, 9.12, 9.2], [2.35, 6.8, 2.47], [5.85, 6.85, 0.54], [4.57, 8.69, 5.29], [5.59, 10.15, 5.47], [7.53, 7.2, 6.09], [0.76, 1.85, 0.28]], "Fe": [[1.28, 6.32, 4.43], [1.64, 6.42, 7.08], [6.8, 3.12, 0.79], [3.66, 6.53, 0.61], [9.67, 6.84, 6.19], [3.61, 7.15, 4.18], [0.05, 9.61, 6.59], [7.72, 5.97, 1.2], [7.97, 2.44, 2.8], [8.91, 2.17, 10.1], [6.81, 10.09, 8.86], [5.46, 1.21, 7.28], [3.41, 9.96, 4.04], [7.54, 8.27, 2.19], [7.7, 0.85, 6.41], [5.97, 8.74, 6.96], [2.25, 2.21, 5.88], [9.89, 6.84, 2.56], [5.62, 9.26, 3.35], [1.72, 0.33, 2.01], [5.29, 4.84, 1.32], [4.73, 3.34, 9.09], [7.97, 6.38, 8.08], [0.38, 4.2, 6.02], [5.4, 4.95, 4.54], [5.44, 9.0, 0.7], [5.83, 5.71, 6.93], [3.51, 4.93, 2.87], [3.8, 5.52, 8.31], [4.3, 9.59, 8.58], [0.3, 2.41, 3.86], [3.17, 5.22, 5.68], [0.48, 10.01, 10.09]], "Ni": [[9.38, 3.99, 1.63], [4.09, 0.49, 1.89], [1.67, 5.85, 9.43], [2.71, 7.79, 8.81], [1.78, 4.06, 4.06], [2.99, 4.23, 0.15], [1.47, 7.72, 0.86], [9.83, 8.42, 4.56], [6.37, 0.93, 1.78], [2.94, 2.04, 3.4], [10.03, 5.24, 8.04], [2.06, 3.92, 7.84], [6.96, 2.43, 8.67], [8.95, 3.13, 7.55], [8.47, 2.9, 5.04], [10.18, 1.68, 6.21], [0.56, 3.75, 9.85], [9.58, 4.84, 3.94], [3.58, 10.06, 6.38], [7.99, 6.7, 4.06], [3.91, 7.44, 6.74], [3.63, 8.38, 2.13], [5.86, 7.23, 5.01], [0.88, 1.84, 8.42], [6.55, 3.16, 6.34], [9.84, 5.93, 0.18], [1.88, 8.4, 5.72], [4.26, 3.48, 6.71], [4.6, 1.7, 5.1], [2.95, 9.52, 0.18], [1.83, 9.85, 8.08], [9.07, 0.57, 4.31], [6.18, 5.29, 9.41], [0.19, 7.82, 8.56], [7.32, 7.89, 9.77], [3.28, 1.64, 7.99], [8.3, 8.68, 7.39], [8.03, 5.07, 5.92], [2.66, 1.65, 10.2], [1.34, 5.3, 1.76], [1.19, 0.29, 4.57], [5.49, 2.94, 3.28], [4.26, 2.73, 1.35], [7.25, 4.63, 3.04], [1.56, 2.94, 1.75], [5.12, 7.42, 8.93], [9.76, 9.39, 2.44], [9.37, 8.08, 0.57], [5.59, 6.81, 2.61], [9.82, 1.4, 1.85], [6.7, 1.07, 4.24], [8.22, 10.18, 0.63], [7.51, 9.02, 4.97], [5.15, 1.16, 9.94], [1.56, 8.48, 3.29], [8.35, 4.38, 9.58], [9.02, 0.67, 8.32]]}}, "density": {"method": "The volume that VASP's r²SCAN gave after the learned potential's quench.", "known_error": "Against 31 measured amorphous metals it was 3% high on average, and its root-mean-square error in a change was 9%.", "g_per_cm3": 8.21}}